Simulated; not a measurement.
{"formula": "C12H10Br2Te", "space_group": "I4_1", "property": "spin–orbit splittings at the band edges", "method": {"name": "r²SCAN with spin–orbit coupling", "program": "dft", "known_error": "In our tests on 11 semiconductors with no atom heavier than tellurium, r²SCAN's split-off energies were typically 5% under the measured ones (in Carrier and Wei, arXiv:cond-mat/0403409), while its gaps are usually too narrow, and its spin splittings have had only one test against measurement (Sakano et al., arXiv:1205.3005)."}, "notes": ["The bands, and so the gap, were made self-consistent with spin–orbit coupling, with no atom moved.", "Coordinates of k are in the reciprocal axes of the conventional cell.", "The remaining notes are on the crystal's structure and ground state.", "In a crystal of molecules, the gap in r²SCAN+rVV10 was typically 35 to 45% narrower than by G₀W₀ in our tests."], "structure": {"cell": {"a": 11.363, "c": 9.444}, "sites": [["C", "8b", 0.0043, 0.6406, 0], ["C", "8b", 0.0047, 0.8284, 0.1853], ["C", "8b", 0.0828, 0.3522, 0.1032], ["C", "8b", 0.082, 0.2573, 0.1961], ["C", "8b", 0.0914, 0.8201, 0.0822], ["C", "8b", 0.0915, 0.7258, 0.9881], ["H", "8b", 0.0053, 0.9015, 0.259], ["H", "8b", 0.0815, 0.1508, 0.8616], ["H", "8b", 0.1135, 0.6595, 0.3245], ["H", "8b", 0.1491, 0.251, 0.2771], ["H", "8b", 0.1594, 0.7192, 0.9082], ["Te", "4a", 0, 0, 0.6001], ["Br", "8b", 0.0088, 0.2378, 0.5946]], "relaxed_in": "r²SCAN+rVV10", "starting_structure": "a measured one from the Crystallography Open Database"}, "values": {"r²SCAN_gap_without_the_coupling_eV": 3.01, "r²SCAN_gap_with_the_coupling_eV": 2.96, "valence_top_at": "Γ", "conduction_bottom_at": "near k = (0.98, 0.02, 0.12)", "valence_spin_splitting_meV": 0, "valence_spin_splitting_coefficient_α_eV_Å": 0.07, "conduction_spin_splitting_meV": 17, "conduction_spin_splitting_coefficient_α_eV_Å": 0.1}, "ground_state": {"method": "r²SCAN+rVV10", "program": "dft", "energy_above_hull_meV_per_atom": 165, "magnetic_order": "none"}, "notes_on_the_results": {"notes": ["Without the coupling, neither edge is a threefold level that lies clear of the other bands, so no split-off energy is given.", "Spins at the valence edge: the band's two branches lie within 1 meV of each other. Near Γ they part by 2αk, with a linear coefficient α of 0.07 eV Å across [0 0 1] and under 0.05 along it. The spins point towards the point or away from it, in a radial pattern. Their component along any one axis makes up at most 47% of their squared length, with each direction of k weighted by its splitting squared. Rashba's pattern makes up 1% of the spins' squared length, with the same weights.", "Spins at the conduction edge: the band's two branches lie 17 meV apart. The edge lies 0.085 Å⁻¹ from the zone-boundary point k = (1, 0, 0), where time reversal makes them meet, and 3.1 meV lower than the band there. Near that point they part by 2αk, with a linear coefficient α of 0.10 eV Å along [0 0 1] and next to nothing across it. The spins point towards the point or away from it, in a radial pattern. Their component along any one axis makes up at most 85% of their squared length, with each direction of k weighted by its splitting squared. Rashba's pattern makes up 0% of the spins' squared length, with the same weights."]}, "run_times": {"this_property": ["r²SCAN single point, 2 runs (50 atoms): 5 s (3×3×3 k-mesh) and 8 s (4×4×4 k-mesh) on 16 vCPUs (AMD EPYC).", "r²SCAN single point with band energies, 2 runs (50 atoms, 3×3×3 k-mesh): 10 s (bands at 27 k-points) and 18 s (bands at 12 k-points) on 16 vCPUs.", "r²SCAN+SOC single point with band energies (50 atoms, 3×3×3 k-mesh, with a search for the band edges over many further k-points): 50 s on 16 vCPUs (AMD EPYC).", "Together these used 24 vCPU-minutes."]}}